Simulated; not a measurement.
{"formula": "MoP4", "space_group": "C2/c", "property": "electron–phonon coupling and superconductivity", "method": {"name": "An attempt at harmonic phonons and their coupling to the electrons by linear response in r²SCAN, without spin–orbit coupling, and then at the isotropic Eliashberg equations, with an assumed μ* of 0.13, the conventional value (arXiv:cond-mat/9604124), which we take at the phonons' root mean square energy", "program": "dft"}, "notes": ["The DFT code relaxed the crystal again in r²SCAN, where its volume is the same. Linear response gave its harmonic phonons and their coupling to the electrons, on a mesh that stands for a supercell 11 Å wide. The electrons' smearing of 0.4 eV, with which the phonons were calculated, can hide a weak charge-density wave. For the sums over the Fermi surface, the phonons and their coupling were interpolated onto a much denser mesh.", "The remaining notes are on the crystal's structure and ground state.", "The measured crystal that matches it was made under high pressure, and may be only metastable at normal pressure."], "caution": "Some of these results are doubtful; see the notes after them.", "values": {"electron_phonon_coupling_lambda": null, "superconducting_temperature_K": null}, "structure": {"cell": {"a": 5.324, "b": 11.167, "c": 5.861, "beta": 110.8}, "sites": [["Mo", "4e", 0, 0.0595, 0.25], ["P", "8f", 0.222, 0.2769, 0.811], ["P", "8f", 0.2207, 0.4064, 0.3164]], "relaxed_in": "r²SCAN", "starting_structure": "a measured one from the Crystallography Open Database"}, "ground_state": {"method": "r²SCAN", "program": "dft", "energy_above_hull_meV_per_atom": 0, "magnetic_order": "none"}, "notes_on_the_results": {"notes": ["No value is given. It is a semimetal or a poor metal, with a plasma energy of 0.9 eV in r²SCAN, whose few carriers depend too much on the functional and the mesh.", "The run's numbers follow all the same. They may be far off.", "Coupling: λ = 0.06, with 0.05 states per eV per atom at r²SCAN's Fermi level. The phonons that couple have a logarithmic mean of 33.6 meV and a root mean square of 39.3 meV, so λ⟨ω²⟩ = 98 meV². That product goes inversely as the mass of the atoms that move, so it weighs light atoms most, and compares the strength of scattering only between crystals of like masses. The highest phonon is 66.0 meV.", "Phonons under 35.4 meV give half of λ. By wavevector, the 9% of the zone that couples most strongly gives half. The three lowest of the 30 branches give 13%. By the atoms that move, Mo gives 0.02 and P gives 0.05.", "Transition: the isotropic Eliashberg equations give none down to 0.1 K with an assumed repulsion of μ* = 0.13, or even 0.10.", "The coupling makes the electrons 1 + λ = 1.06 times as heavy, and with that their heat capacity over the temperature is γ = 0.68 mJ/(mol K²) per formula unit. The bands alone give a plasma energy of E = 0.9 eV and a Fermi speed of v = 0.32 × 10⁶ m/s, in the mean over directions. With no isotropic transition, no gap, penetration depth or coherence length is given.", "With an eighth of the points on the mesh for the Fermi surface, λ comes out within 1%. The full mesh's density of states is within 3% of the converged one. The phonons' own mesh wasn't refined. At q = (0, 1, 0), q = (0, 1, 0.5), q = (0.5, 0.5, 0) and q = (0.5, 0.5, −0.5) in the reciprocal axes of the cell that is given, where a distortion would double the primitive cell, the phonons are merely interpolated, so an instability there could be missed."], "on_the_method": {"known_error": "In our tests on 39 superconductors it gave 0.3 to 5.5 times the measured transition temperature, and typically 1.3 times, on 20 its λ was typically 1.5 times the value inferred from experiment, and a few metals that hardly superconduct, or don't, got transitions of up to 12 K. Those runs had passed the checks that this one failed."}}, "run_times": {"this_property": ["r²SCAN single point (10 atoms, 60 k-points): 10 s on 4 vCPUs (Intel Xeon).", "r²SCAN single point (10 atoms, 600 k-points): 14 s on 16 vCPUs (Intel Xeon).", "r²SCAN relaxation, 2 runs (10 atoms): 5 s (240 k-points, 3 steps) and 9 s (108 k-points, 4 steps) on 16 vCPUs.", "r²SCAN DFPT electron–phonon coupling with its ground state, Boltzmann resistivity and Eliashberg equations (10 atoms, 270 k-points, 10-point q-mesh, 5,120-point fine k- and q-mesh): 4.4 h on 60 vCPUs (Intel Xeon).", "Together these used 267 vCPU-hours."]}}